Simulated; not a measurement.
{"title": "HBr splitting its H–Br bond, from starts over Al and O, on bare amorphous Al₂O₃", "sort": "an etchant's dissociation", "process": "chemical etching, by neutral molecules or atoms in a vacuum, with no ions, light or solvent", "equation": "the surface + HBr(g) → Br (on 1 Al) + H (on 1 O)", "notation": "A star marks an atom that is bound to the rest of the solid, a dot a dangling bond, and (g) one molecule or atom in the gas.", "surface": "bare amorphous Al₂O₃.", "molecules": ["HBr, hydrogen bromide"], "series": [{"series": "A molecule parts over two of the surface's atoms (the proton's relay: none; the surface: bare amorphous Al₂O₃; the atoms to which its halves are drawn: Al and O)", "what_changes": "the etchant", "here": "HBr"}, {"series": "A molecule parts over two of the surface's atoms (the etchant: HBr; the proton's relay: none; the atoms to which its halves are drawn: a cation and O)", "what_changes": "the surface and its site", "here": "bare amorphous Al₂O₃; Al and O"}, {"series": "A molecule parts over two of the surface's atoms (the etchant: HBr; the proton's relay: none; the surface: bare amorphous Al₂O₃; the atoms to which its halves are drawn: Al and O; the earlier steps' gas: HBr)", "what_changes": "the number of earlier steps on that atom", "here": "0"}], "method": {"slab": "The slab was cut from a glass that the learned potential PET-MAD-S 1.6 quenched from the melt, and that r²SCAN+rVV10 relaxed to zero stress. Its lower part is held, and carries three split water molecules. That potential placed the water, and annealed the slab, and r²SCAN+rVV10 then chose among several forms. For this record DFT relaxed all but the 52 held atoms of the slab's 99 (Al₃₆H₆O₅₇), in a periodic cell of 10.36 by 10.70 Å at 90° (1.11 nm²) that is 27.5 Å high. The cell's sides and the held atoms' places were set beforehand, with our DFT code, another plane-wave PAW code.", "dft": "Plane-wave PAW DFT in VASP 6.6.1, with a cutoff of 500 eV, the Γ point alone, Gaussian smearing of 0.01 eV and a dipole correction. Each gas is one molecule in a box, at the same cutoff. The PAW datasets are VASP's Al, Br_GW, H_GW and O_GW_new, whose projectors are applied in real space on slabs. Structures were converged on r²SCAN+rVV10's own forces, to 0.03 eV/Å unless a doubt says otherwise, by our optimiser, in which a learned potential only chooses the next point. Each energy is then a single point from a fresh start, with its total moment held at a whole number. Where a closed shell on a slab had orbitals that polarise easily, or a narrow gap, a start with opposed moments was tried too, and a triplet if that won, if the gap was narrow or, in r²SCAN+rVV10, if one atom had filled and empty levels close together. A molecule with a small gap was tried at other total moments. Other methods began from r²SCAN+rVV10's moments, and on a slab kept an open shell's total. The lowest state is given, and that search can miss a lower one. The values in HSE06-D3(BJ), rev-vdW-DF2 and RPBE are such single points on r²SCAN+rVV10's structures, and not those methods' own minima or saddles. RPBE has no dispersion term, so can put a state that dispersion binds, as it does a large adsorbed molecule, far too high. Short launches in RPBE start each run, seed its spins, and print the charges of r²SCAN+rVV10's orbitals, which they then hold still. Their energies and forces, of which VASP can warn, aren't used. HSE06's exact exchange is on VASP's coarser grid (PRECFOCK = Fast), which by an estimate puts about 1% of such cases off by 0.02 to 0.05 eV, or over 10% of a small value.", "search": "Paths were searched with the potential PET-MAD (PET-MAD-S 1.6, learned from r²SCAN without spin), with D3(BJ) added. From 16 choices of reacting atoms it relaxed 112 poses with the bonds half made, tried to climb from 18 of them to saddles, and drove the bonds from 10 other starts, and found 11 paths, repeats included. The choices were of these sorts: over two bonded atoms; over two atoms that aren't bonded. One of the lowest paths was then tried in DFT. A lower path, or another reaction altogether, may exist. Any barrier between the gas and the path's start wasn't searched for in DFT. Beside those counts, a second search from 40 new starts, with another learned potential, offered DFT two further paths.", "zero_point_terms": "They are harmonic, from the vibrations of 7 atoms at and around the reacting bonds, with all the others held. DFT's are from central differences of 0.03 Å, which soften the turning of an X–H, so that a free H₂'s or HF's reads up to about 200i cm⁻¹. "}, "known_errors": ["This sort of step hasn't been checked against measurements. Where 17 saddles from the same search were set against experiments, mostly for small molecules on silicon and metals, r²SCAN+rVV10's energy from the gas was off by 0.38 eV on average (70% of their mean size), and too low in 16. These checks, and any counts of repeated searches, are from calculations in our DFT code, another code. The quickest 26 of 28 steps that were searched afresh in both codes had the same sort of outcome, though in one a search found only a part of the path. Their r²SCAN+rVV10 barriers and other energies differed by a mean 0.018 eV (under 2%), and by at most 0.05 eV but for two reaction energies (0.13 and 0.28 eV), whose searches probably found different products. The other 2 weren't compared.", "In a random 44 steps with a whole barrier, a harder search from another seed moved that by a mean 0.04 eV (3%), and lowered no highest saddle by over 0.05 eV, but in two it found only a barrier 0.3 or 0.5 eV (5 or 48%) higher. Of eight with a partial or stray path, it lowered one by 1.05 eV (75% of those barriers' mean). Of 11 with no barrier, it gave a saddle in one. ", "Energies are electronic ones, extrapolated to no smearing, with no zero-point, thermal or entropy terms and no spin–orbit coupling. They hold for this slab and coverage, and the slab's size wasn't varied for this case."], "doubts": ["This is one patch of 1.1 nm² of one glass, whose sites differ from each other and from other patches'."], "reacting_bonds": {"mechanism_searched": "The molecule's Br is drawn towards Al, but may end elsewhere. Its H is drawn towards O, but may end elsewhere.", "site_and_mechanism": "over two bonded atoms", "bonds_to_break": ["Br100–H101"], "pairs_that_the_search_drew_together": ["Al88–Br100", "O71–H101"]}, "outcome": "No barrier was found along this path. DFT followed it downhill to the reacted state. It starts 0.18 eV below the reactants apart, with the gas's nearest atom 2.7 Å from one of the surface's. The gas can also stay whole, as the adsorbed complex, and the barrier from that is unknown.", "values": [{"quantity": "barrier from the path's start to its end", "definition": "No saddle was found, in r²SCAN+rVV10. The other methods didn't test that.", "eV": {"r²SCAN+rVV10": 0.0}}, {"quantity": "adsorption energy", "definition": "The energy of the adsorbed complex less that of the reactants apart. It's negative where the gas binds, before it reacts. Only places near the reacting sites were searched.", "eV": {"r²SCAN+rVV10": -0.59, "HSE06-D3(BJ)": -0.63, "rev-vdW-DF2": -0.55, "RPBE": 0.05}, "agreement": "The slab's 3 methods with dispersion agree on the sign, and span 0.08 eV, or 14% of r²SCAN+rVV10's value. RPBE, without dispersion, has the opposite sign to r²SCAN+rVV10.", "zero_point_term_to_add_eV": {"r²SCAN+rVV10": 0.05}}, {"quantity": "reaction energy", "definition": "The energy of the path's end less that of the reactants apart. It's negative where the step releases energy. The product is the minimum in which this path ends, and may not be the lowest.", "eV": {"r²SCAN+rVV10": -2.4, "HSE06-D3(BJ)": -2.44, "rev-vdW-DF2": -2.2, "RPBE": -1.88}, "agreement": "The slab's 3 methods with dispersion agree on the sign, and span 0.24 eV, or 10% of r²SCAN+rVV10's value. RPBE, without dispersion, has the same sign as r²SCAN+rVV10.", "zero_point_term_to_add_eV": {"r²SCAN+rVV10": 0.15}}], "notes": ["A separate search over sites and conformers found no product of this equation alone that lies more than 0.05 eV below this path's."], "states": {"about": "All of these are r²SCAN+rVV10's, unless a key names another method. An atom's number is its place in the cell, and a bonded neighbour is any atom within about 1.3 times the sum of the covalent radii, which at a saddle can be a mere contact. Energies count from the surface before the step, with any arriving gas far away. Stiff vibrations are the harmonic ones above 1300 cm⁻¹, of the atoms around the reacting bonds alone. A slab's gap and edges are those of the whole thin slab at its k-points, surface states and underside included, so they aren't the material's own. Where a molecule has no bound empty level, its LUMO is a state of its box. The dipole is the whole cell's, and is positive where its positive end is on top. Bader's charges are from VASP's smooth valence density, in basins that critic2 found, and in tests lay up to 0.23 e from those of our DFT code (about 6% of Si's, and 10% of H's). ", "in_order": [{"state": "the surface before the step", "is": "a minimum", "bonded_neighbours_Å": {"O71": "Al88 1.67, Al89 1.77", "Al88": "O71 1.67, O82 1.68, O61 1.76"}, "bader_charges_e": {"O71": -1.61, "Al88": 2.44}, "gap_eV": {"r²SCAN+rVV10": 4.3, "HSE06-D3(BJ)": 5.36}, "band_edges_from_the_vacuum_eV": {"r²SCAN+rVV10": {"highest_filled": -7.2, "lowest_empty": -2.9}, "HSE06-D3(BJ)": {"highest_filled": -8.05, "lowest_empty": -2.69}}, "dipole_e_Å": -0.66}, {"state": "the arriving gas", "is": "a molecule of HBr", "lengths_Å": {"Br100–H101": 1.42}, "stiff_vibrations_per_cm": [2650], "bonded_neighbours_Å": {"Br100": "H101 1.42", "H101": "Br100 1.42"}, "bader_charges_e": {"Br100": -0.13, "H101": 0.13}, "homo_lumo_gap_eV": {"r²SCAN+rVV10": 6.77, "HSE06-D3(BJ)": 7.31}}, {"state": "the adsorbed complex", "is": "a minimum off the path, the lowest that was found with the gas whole, which may lie at another site", "energy_eV": -0.59, "lengths_Å": {"Br100–H101": 1.46, "Br100–Al63": 2.98, "H101–O82": 2.0}, "stiff_vibrations_per_cm": [2229], "bonded_neighbours_Å": {"Al63": "O79 1.78, O66 1.80, O52 1.83, O48 1.85, O77 2.37, Br100 2.98", "O82": "Al88 1.69, Al73 1.75", "Br100": "H101 1.46, Al63 2.98", "H101": "Br100 1.46"}, "bader_charges_e": {"Al63": 2.5, "O82": -1.61, "Br100": -0.25, "H101": 0.25, "sum over the atoms from the gas": 0.0}, "gap_eV": {"r²SCAN+rVV10": 4.39, "HSE06-D3(BJ)": 5.45}, "dipole_e_Å": -0.62, "other_bonds_since_the_reactants": "Al63–Br100 formed"}, {"state": "the path's start", "is": "no minimum, but the point from which DFT's free relaxation began, as the potential's search placed it", "energy_eV": -0.18, "lengths_Å": {"Br100–H101": 1.43, "Al88–Br100": 4.06, "O71–H101": 2.75}}, {"state": "the path's end", "is": "a minimum", "energy_eV": -2.4, "lengths_Å": {"Br100–H101": 3.53, "Al88–Br100": 2.27, "O71–H101": 0.96}, "stiff_vibrations_per_cm": [3805], "bonded_neighbours_Å": {"O71": "H101 0.96, Al88 1.82, Al89 1.90", "Al88": "O82 1.71, O61 1.79, O71 1.82, Br100 2.27", "Br100": "Al88 2.27", "H101": "O71 0.96"}, "bader_charges_e": {"O71": -1.47, "Al88": 2.45, "Br100": -0.8, "H101": 0.64, "sum over the atoms from the gas": -0.16}, "gap_eV": {"r²SCAN+rVV10": 4.05, "HSE06-D3(BJ)": 4.84}, "dipole_e_Å": -0.77}]}, "structures": {"about": "Positions in Å of the reacting groups and the atoms that hold them, with the vacuum along +z. The minima and saddles are r²SCAN+rVV10's. The slab is periodic in its plane, so two bonded atoms may be printed a cell apart.", "the path's start": "O61 11.07 5.59 14.81; O71 8.77 6.78 16.14; O82 11.54 8.15 15.54; Al88 10.36 6.97 15.66; Al89 7.72 5.73 15.15; Br100 10.19 7.19 19.71; H101 9.05 7.04 18.86", "the path's end": "O61 11.07 5.55 14.84; O71 8.80 6.79 16.07; O82 11.40 8.16 15.30; Al88 10.62 6.82 16.03; Al89 7.67 5.66 15.05; Br100 11.36 6.32 18.12; H101 8.39 7.47 16.61"}, "run_times": ["search for the step's paths with the learned potential PET-MAD and D3(BJ) (101 atoms): 2,051 s on 16 vCPUs (AMD EPYC).", "starts for a second search with the learned potential PET-MAD and D3(BJ) (101 atoms): 332 s on 8 vCPUs (AMD EPYC).", "searches for saddles and their ends with a learned potential, and not DFT (101 atoms): 29 s on one shared H100.", "single points on a second search's paths with the learned potential PET-MAD and D3(BJ) (101 atoms): 157 s on 4 vCPUs (AMD EPYC).", "r²SCAN+rVV10 relaxation in VASP, with the learned potential PET-MAD choosing the steps, 6 runs (99 to 101 atoms): 218 to 526 s each on 32 vCPUs (AMD EPYC, Intel Xeon).", "r²SCAN+rVV10 single point in VASP, after a rough start in RPBE, 8 runs (99 to 101 atoms): 157 to 259 s each on 32 vCPUs (AMD EPYC, Intel Xeon).", "r²SCAN+rVV10 relaxation of a molecule in VASP, with the learned potential PET-MAD choosing the steps (2 atoms): 61 s on 8 vCPUs (AMD EPYC).", "r²SCAN+rVV10 single point of a molecule in VASP, after a rough start in RPBE (2 atoms): 95 s on 8 vCPUs (AMD EPYC).", "r²SCAN+rVV10 search for saddles and their ends in VASP, with the learned potential PET-MAD choosing the steps (101 atoms): 834 s on 32 vCPUs (AMD EPYC).", "search for the lowest product with the learned potential PET-MAD and D3(BJ) (101 atoms): 409 s on 16 vCPUs (AMD EPYC).", "rev-vdW-DF2 single point of a molecule in VASP, after a rough start in RPBE (2 atoms): 32 s on 8 vCPUs (AMD EPYC).", "RPBE single point of a molecule in VASP, after a rough start in RPBE (2 atoms): 15 s on 8 vCPUs (AMD EPYC).", "HSE06-D3(BJ) single point of a molecule in VASP, after a rough start in RPBE (2 atoms): 23 s on 8 vCPUs (AMD EPYC).", "rev-vdW-DF2 single point in VASP, after a rough start in RPBE, 3 runs (99 to 101 atoms): 119 to 150 s each on 16 vCPUs (AMD EPYC).", "RPBE single point in VASP, after a rough start in RPBE, 3 runs (99 to 101 atoms): 97 to 129 s each on 16 vCPUs (AMD EPYC).", "HSE06-D3(BJ) single point in VASP, after a rough start in RPBE, 3 runs (99 to 101 atoms): 270 to 306 s each on 32 vCPUs (AMD EPYC).", "r²SCAN+rVV10 force constants by finite differences in VASP, 3 runs (99 to 101 atoms): 1,477 to 3,285 s each on 32 vCPUs (AMD EPYC).", "r²SCAN+rVV10 force constants by finite differences in VASP (2 atoms): 238 s on 8 vCPUs (AMD EPYC)."]}